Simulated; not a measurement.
{"formula": "Sc4As3S", "space_group": "Cmmm", "property": "phonon spectrum", "method": {"name": "harmonic phonons by finite displacements in r²SCAN", "program": "The DFT code for the forces and phonopy 4.13 for the dynamical matrices, with our own scripts for the force constants, their interpolation and the sums", "known_error": "In our tests on crystals that r²SCAN makes metals without moments, the entropy at 298 K was typically 2% from the measured one and at worst 13% too low (13 crystals), the highest optical frequency at Γ, without any longitudinal shift, typically 4% and at worst 14% (14), and the zone's boundary wasn't tested. Those tests had phonopy's usual interpolation, and not this one, which hasn't been tested against measurement. It's least sure for the softest sound waves, which it can make too stiff or too soft, and so for the displacements, above all in layers, chains or molecules."}, "notes": ["The force constants are from frozen waves at 8 distinct wavevectors, on a superlattice that is at least 15 Å across.", "The electrons are smeared by 0.15 eV, which weakens any anomaly that comes from the Fermi surface.", "The sums over the modes are given whether or not the crystal survives to each temperature, and leave out anharmonicity, thermal expansion and the electrons' part.", "The k-points can move a metal's low modes far: in our tests a denser mesh raised one by half in one metal, and made a large imaginary one real in another.", "An instability that the Fermi surface causes between the calculated wavevectors could be missed, as could a weak one to a uniform strain.", "The Debye temperature is that of a Debye spectrum with the same mean frequency, and can lie far from the usual one, which rests on the sound waves.", "Wavevectors q are in the reciprocal axes of the conventional cell. After ≡ comes the shortest equivalent one."], "values": {"has_imaginary_modes": false, "highest_frequency_cm-1": 288, "optical_frequencies_at_gamma_cm-1": [117, 117, 139, 173, 174, 178, 184, 194, 196, 198, 206, 234, 238, 248, 255, 256, 260, 264, 265, 269, 288], "frequencies_at_zone_boundary_cm-1": {"q = (1, 0, 0) ≡ (0, 1, 0)": [83, 83, 90, 90, 110, 119, 158, 174, 181, 188, 197, 205, 208, 216, 232, 232, 235, 249, 251, 255, 257, 257, 260, 266], "q = (1/2, 1/2, 0)": [92, 92, 110, 112, 132, 134, 147, 150, 158, 160, 170, 197, 226, 228, 231, 235, 239, 239, 240, 241, 252, 260, 266, 272], "q = (0, 0, 1/2)": [110, 120, 128, 128, 132, 137, 161, 184, 189, 195, 205, 207, 220, 228, 229, 232, 233, 247, 248, 255, 256, 256, 256, 264], "q = (1, 0, 1/2)": [112, 115, 117, 122, 138, 140, 172, 176, 178, 184, 194, 196, 198, 214, 234, 236, 249, 256, 257, 258, 258, 259, 270, 288], "q = (1/2, 1/2, 1/2)": [126, 131, 141, 146, 148, 151, 158, 159, 162, 171, 180, 212, 226, 228, 233, 236, 237, 239, 242, 245, 250, 260, 261, 266]}, "dispersion_cm-1": {"(ζ, 0, 0)": {"ζ = 0": [0, 0, 0, 117, 117, 139, 173, 174, 178, 184, 194, 196, 198, 206, 234, 238, 248, 255, 256, 260, 264, 265, 269, 288], "ζ = 1/4*": [32, 46, 62, 122, 129, 139, 156, 163, 165, 171, 190, 212, 214, 215, 230, 230, 242, 250, 254, 254, 259, 261, 268, 283], "ζ = 1/2*": [64, 87, 115, 124, 124, 133, 139, 140, 159, 172, 195, 210, 212, 226, 228, 230, 235, 238, 241, 253, 257, 259, 265, 274], "ζ = 3/4*": [92, 96, 96, 100, 102, 130, 137, 174, 176, 184, 202, 204, 205, 212, 224, 233, 237, 244, 251, 254, 255, 256, 265, 265], "ζ = 1": [83, 83, 90, 90, 110, 119, 158, 174, 181, 188, 197, 205, 208, 216, 232, 232, 235, 249, 251, 255, 257, 257, 260, 266]}, "(0, ζ, 0)": {"ζ = 0": [0, 0, 0, 117, 117, 139, 173, 174, 178, 184, 194, 196, 198, 206, 234, 238, 248, 255, 256, 260, 264, 265, 269, 288], "ζ = 1/4*": [23, 23, 51, 115, 115, 144, 168, 169, 172, 181, 193, 197, 208, 211, 232, 237, 248, 251, 256, 259, 260, 262, 267, 285], "ζ = 1/2*": [46, 46, 97, 109, 109, 144, 144, 164, 180, 184, 187, 203, 212, 226, 227, 235, 239, 248, 250, 255, 258, 259, 264, 278], "ζ = 3/4*": [68, 68, 100, 100, 121, 122, 151, 160, 183, 187, 195, 205, 215, 218, 228, 232, 242, 244, 249, 254, 257, 257, 261, 271], "ζ = 1": [83, 83, 90, 90, 110, 119, 158, 174, 181, 188, 197, 205, 208, 216, 232, 232, 235, 249, 251, 255, 257, 257, 260, 266]}, "(0, 0, ζ)": {"ζ = 0": [0, 0, 0, 117, 117, 139, 173, 174, 178, 184, 194, 196, 198, 206, 234, 238, 248, 255, 256, 260, 264, 265, 269, 288], "ζ = 1/8*": [33, 46, 63, 124, 129, 139, 172, 172, 173, 176, 185, 203, 207, 211, 236, 236, 247, 250, 255, 260, 260, 261, 263, 280], "ζ = 1/4*": [64, 89, 121, 137, 138, 152, 155, 156, 172, 180, 188, 209, 213, 222, 227, 236, 242, 243, 250, 253, 255, 260, 262, 266], "ζ = 3/8*": [92, 123, 130, 136, 137, 140, 149, 178, 182, 192, 201, 207, 217, 224, 226, 226, 238, 249, 250, 250, 255, 258, 259, 263], "ζ = 1/2": [110, 120, 128, 128, 132, 137, 161, 184, 189, 195, 205, 207, 220, 228, 229, 232, 233, 247, 248, 255, 256, 256, 256, 264]}}, "density_of_states": {"bin_width_cm-1": 20, "percent_of_modes": [0, 0, 1, 1, 3, 6, 11, 7, 9, 7, 8, 15, 23, 7, 0]}, "mean_frequency_cm-1": 196, "mean_frequency_by_element_cm-1": {"Sc": 200, "As": 178, "S": 234}, "debye_temperature_of_the_mean_frequency_K": 375, "widest_gap_cm-1": 0, "zero_point_energy_meV_per_atom": 36.4, "vibrational_free_energy_meV_per_atom": {"50 K": 36, "100 K": 34, "200 K": 19, "298 K": -5, "600 K": -124, "1000 K": -340}, "vibrational_entropy_J_per_K_mol_atoms": {"50 K": 1.5, "100 K": 7.5, "200 K": 19.8, "298 K": 28.7, "600 K": 45.4, "1000 K": 58.0}, "isochoric_heat_capacity_J_per_K_mol_atoms": {"50 K": 4.3, "100 K": 13.5, "200 K": 21.0, "298 K": 23.1, "600 K": 24.5, "1000 K": 24.8}, "isochoric_specific_heat_at_298_K_J_per_g_K": 0.422, "mean_on_site_force_constant_N_per_m": {"Sc": 114, "As": 153, "S": 107}, "rms_displacement_along_one_axis_at_298_K_Å": {"Sc": 0.08, "As": 0.071, "S": 0.077}, "rms_displacement_along_one_axis_at_0_K_Å": {"Sc": 0.046, "As": 0.038, "S": 0.049}, "rms_displacement_by_axis_at_298_K_Å": {"Sc": {"a": 0.08, "b": 0.08, "c": 0.081}, "As": {"a": 0.071, "b": 0.071, "c": 0.071}, "S": {"a": 0.077, "b": 0.076, "c": 0.078}}}, "structure": {"cell": {"a": 7.663, "b": 10.818, "c": 3.827}, "sites": [["Sc", "4g", 0.2505, 0, 0], ["Sc", "4j", 0, 0.2499, 0.5], ["As", "2c", 0.5, 0, 0.5], ["As", "4e", 0.25, 0.25, 0], ["S", "2d", 0, 0, 0.5]], "relaxed_in": "r²SCAN", "starting_structure": "a calculated one from the Alexandria database"}, "ground_state": {"method": "r²SCAN", "program": "dft", "energy_above_hull_meV_per_atom": 3, "magnetic_order": "none"}, "notes_on_the_results": {"notes": ["For the interpolation, each force constant is shared among its pair's periodic images, with weights that fall as the seventh power of their distance, and the shares are then adjusted to meet Born and Huang's conditions of rotational invariance and zero stress. That leaves the modes at the superlattice's own wavevectors as they were calculated.", "The zone's boundary is listed only where a wave doubles the cell. The softest mode there has 63% of its kinetic energy on As and 37% on Sc, and moves the atoms mostly along a.", "The spectrum has no gap wider than 6 cm⁻¹.", "The dispersion's lines are in the reciprocal axes of the conventional cell, and run from Γ up to the wave that doubles the primitive cell. A point with * is interpolated, which is least sure for the lowest branches, and can make a real mode imaginary, or an imaginary one real."]}, "run_times": {"this_property": ["r²SCAN single point (8 atoms, 768 k-points): 33 s on 4 vCPUs (Intel Xeon).", "r²SCAN single point, 54 runs: from 23 s (8 atoms, 768 k-points) to 8.3 min (32 atoms, 192 k-points) on 16 vCPUs, summing to 78 min.", "phonopy, phonon spectrum and thermal properties from given force constants (8 atoms): 2 s on 4 vCPUs (AMD EPYC).", "phonopy, phonon spectrum and thermal properties from given force constants (8 atoms): 1 s on 1 vCPU (Intel Xeon).", "phonopy, phonon density of states from given force constants (8 atoms): 1 s on 1 vCPU (Intel Xeon).", "phonopy, phonon dispersion from given force constants (8 atoms): 1 s on 1 vCPU (Intel Xeon).", "Together these used 21 vCPU-hours."]}}